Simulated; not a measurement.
{"formula": "AlN", "space_group": "P6_3mc", "property": "point defect", "of": {"defect": "Sc on Al's site"}, "method": {"name": "HSE06 supercell at one k-point, with the atoms relaxed from where r²SCAN left them after a search in PBEsol, and corrected for its size, with r²SCAN's changes of energy in a larger supercell of 156 atoms", "program": "VASP 6.6.1, with our DFT code for the band gap and the permittivities, and pydefect 0.10.1 for the correction", "known_error": "This sort of defect wasn't checked systematically, but donors' levels deeper than 0.1 eV were 0.3 eV from measured ones on average, and anion vacancies' 0.5 eV; it binds localised holes less deeply than our study in r²SCAN, by up to 2 eV in the widest gaps; those tests had no larger supercell and no relaxation in the hybrid. This method failed a later check on 3d metals on a host atom's site, though it would have passed without the cases in Ge. It missed 10 of 29 measured levels, and we allowed at most a fifth. With each missed one put at a band edge, it was off by 22% of the gap on average, and a guess of mid-gap by 22%. That leaves out 16 more, which it hadn't settled or hadn't been run for. Of the 14 in hosts other than Ge it missed 1, and was off by 9%, against that guess's 22%."}, "notes": ["Charges from +2 to −4 were calculated, in a supercell of 64 atoms whose images lie 9.6 Å apart. There, at one mean-value k-point, away from Γ, VASP relaxed 28 defect structures with PBEsol, and then, with r²SCAN, the best at each charge that the defect held. A relaxation stops, often at its first step in the second functional, once it is predicted to gain under 4 meV more in the first or 8 meV in the second, and that gain is counted. One that runs out of steps may have up to 50 meV left. The size correction (after Kumagai and Oba) uses a static permittivity of 7.7 to 9.1 by axis.", "Where Sc has a partly filled d or f shell, its levels are less sure, since its starting structures and spins are r²SCAN's, and a hybrid too can misplace such a shell.", "An electron that might trap itself beside it wasn't sought. Only the nearest neighbours are listed, so longer bonds may be left out.", "The remaining notes are on the crystal's structure and ground state.", "The gap in r²SCAN is typically 20 to 30% too narrow, by our tests."], "caution": "Some of these results are doubtful; see the notes after them.", "values": {"host_band_gap_eV": 5.6, "stable_charges": [0], "transition_levels": []}, "structure": {"cell": {"a": 3.107, "c": 4.979}, "sites": [["Al", "2b", "1/3", "2/3", 0], ["N", "2b", "1/3", "2/3", 0.3816]], "relaxed_in": "r²SCAN", "starting_structure": "a measured one from the Crystallography Open Database"}, "ground_state": {"method": "r²SCAN", "program": "our DFT code", "energy_above_hull_meV_per_atom": 0, "magnetic_order": "none"}, "notes_on_the_results": {"notes": ["VASP then relaxed the perfect cell and seven of the defect's structures in HSE06, on the same lattice. The perfect cell's atoms hardly moved. The valence-band top is the perfect cell's highest level, moved by r²SCAN's step from its k-point to the true top, and the gap of 5.6 eV is HSE06's by our DFT code.", "With r²SCAN, VASP also relaxed the states that are stable or nearly so in a larger supercell, of 156 atoms whose images lie 12.3 Å apart, and corrected them likewise. That changed their energies by −0.03 eV at +1, 0.00 eV at 0 and −0.01 eV at −1. HSE06 wasn't run in that cell, and its energies at those charges are given the same changes.", "The defect is neutral at every Fermi level, with no level found in the gap. No positive state was found to be stable in the gap (though the crossing (+1/0) lies only 0.21 eV inside the valence band). No negative state was found to be stable in the gap (though the crossing (0/−1) lies only 0.12 eV inside the conduction band).", "Counting from the valence-band top, the study from r²SCAN's energies, in the same gap, has (+1/0) at 0.14 eV. That study's energy at a charge of +1 isn't plain r²SCAN's, whose self-interaction tends to spread a carrier. The trapped hole's energy is taken from its orbital, as calculated in the same structure without that carrier.", "At a charge of 0, it has 4 N at 2.03 to 2.07 Å, where Al had 4 N at 1.89 Å.", "The defect's own relaxation in HSE06 gained 0.01 eV at +2, 0.00 eV at +1, 0.01 eV at 0, 0.01 eV at −1, 0.01 eV at −2, 0.01 eV at −3 and 0.01 eV at −4.", "HSE06 often makes so wide a gap too narrow, by a few tenths of an eV or, in the widest, by over 2 eV, so levels may lie further from one edge or both than is given, and one just inside the true gap may be missed.", "The remaining notes are on the crystal's structure and ground state.", "Only estimates put some other structures of this formula higher, so one may still be lower. They rest partly on a stored DFT result in our DFT code's r²SCAN, and partly on structures that a learned potential relaxed, and DFT didn't."]}, "run_times": {"this_property": ["Our DFT code, r²SCAN single point (4 atoms, 320 k-points): 4 s on 4 vCPUs (AMD EPYC).", "Our DFT code, HSE06 single point (4 atoms, 144 k-points): 3 s on 16 vCPUs (AMD EPYC).", "Our DFT code, r²SCAN single point with band energies (4 atoms, 600 k-points, bands at 4 k-points): 4 s on 4 vCPUs (AMD EPYC).", "Our DFT code, r²SCAN DFPT Γ-point phonons, permittivity and Born charges with their ground state (4 atoms, 320 k-points, 320-point k-mesh for the density and further k-points of its own for the field's response): 8 s on 4 vCPUs (Intel Xeon).", "pydefect, finite-size charge corrections, 42 runs: 2 to 3 s each on 4 vCPUs, summing to 87 s.", "Its runs, timed or not, include those on the perfect crystal, and the semilocal search for the defect's structures."]}}